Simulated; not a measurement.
{"formula": "InSb", "space_group": "F-43m", "property": "a dopant's or impurity's charge states, levels and formation energy", "of": {"defect": "interstitial K"}, "series": ["Guests between the atoms in InSb (F-43m)", "K between the atoms in different crystals"], "results": {"r²SCAN+rVV10": {"method": {"name": "r²SCAN+rVV10 supercell at one k-point, searched from several starting structures in PBEsol, corrected for its size, and set against HSE06's band edges, with the energies of the states that are stable or nearly so from a larger supercell of 128 atoms at four k-points", "program": "VASP 6.6.1 for the supercells and the alignment of the band edges, and our DFT code for the host's permittivities, gap in HSE06 and competing phases, with our own scripts for the search, the relaxations and the size correction", "known_error": "As it's run here, against 10 measured levels of interstitials (all in Si or Ge), this method was 0.08 eV off on average, or 7% of the gap (18% at worst), where guessing mid-gap is 27% off. Any that it didn't find in the gap (2) count as at its edge. That passed our mark. For impurities of all sorts it missed our pass mark in Ge, since it lacked over a fifth of the levels and it often mistook the change from one guest to another: 29 levels were 24% of the gap off on average, and mostly too high. The tests of the method as it's run here weren't blind: the calculation, and our rules for which values count, were refined after results on those cases had been seen, though nothing was fitted to them. Formation energies were checked only for 8 interstitial 3d metals in Si, and were 0.43 eV (16%) from measured ones on average, and mostly too low.", "formation_energies": "They are VASP's, all lowered by 0.03 eV, which is our DFT code's difference from it on single points at a charge of +1, each with its own elements. That is because VASP's PAW files here are lighter."}, "values": {"host_band_gap_in_HSE06_eV": 0.36, "stable_charges": [1, 0], "transition_levels": [{"charges": "+1/0", "rests_on": "a hydrogen-like model with r²SCAN's band mass", "above_valence_band_eV": 0.36, "below_conduction_band_eV": 0.0, "kind": "shallow donor"}], "formation_energy_with_fermi_level_at_valence_band_top_eV": {"+1": 0.75, "0": 1.11}, "formation_energy_with_fermi_level_in_mid_gap_eV": 0.93, "growth_for_these_energies": {"favours_the_defect": "most", "chemical_potentials_from_elements_at_0_K_eV": {"K": -1.1}, "in_equilibrium_with": ["solid KIn₄ from the Materials Project", "solid K₂In₂Sb₃ from the Materials Project"]}}, "bader_charges": {"method": "Bader's partition of r²SCAN+rVV10's density in our DFT code, on VASP's structures and spins, in units of e. They are usually much smaller than formal charges.", "by_the_cell's_charge": {"+1": {"guest": 0.66, "nearest_neighbours": [{"element": "In", "count": 4, "mean_charge": 0.48, "in_the_perfect_crystal": 0.53}, {"element": "Sb", "count": 6, "mean_charge": -0.58, "in_the_perfect_crystal": -0.53}]}}}, "second_code": {"method": "Our DFT code repeated the stable states in r²SCAN+rVV10 as single points on VASP's structures and spins, with its own PAW files and its own energies of the elements. It then searched each for a lower electronic state, with the spin free and the atoms held. The structures, the band edges, any change in a larger supercell and any hydrogen-like estimate are taken from the first calculation, so those aren't checked.", "formation_energy_from_the_elements_in_mid_gap": {"VASP_eV": -0.14, "dft_eV": -0.17, "difference_as_percent": -21.1}, "search_by_charge": {"+1": "It found no state more than 0.05 eV lower."}}}, "HSE06": {"method": {"name": "HSE06 supercell at one k-point, with the atoms relaxed from where r²SCAN+rVV10 left them after a search in PBEsol, and corrected for its size, with r²SCAN+rVV10's changes of energy in a larger supercell of 128 atoms at four k-points", "program": "Our DFT code, after the semilocal runs in VASP 6.6.1, with our own scripts for the search, the relaxations and the size correction", "known_error": "As it's run here, against 9 measured levels of interstitials (all in Si or Ge), this method was 0.13 eV off on average, or 12% of the gap (28% at worst), where guessing mid-gap is 26% off. Any that it didn't find in the gap (2) count as at its edge. That missed our pass mark, since it lacked over a fifth of the levels. It gave no value for 1 more. For impurities of all sorts it missed our pass mark in Ge, since it lacked over a fifth of the levels and it often mistook the change from one guest to another: 30 levels were 24% of the gap off on average, and mostly too high. The tests of the method as it's run here weren't blind: the calculation, and our rules for which values count, were refined after results on those cases had been seen, though nothing was fitted to them."}, "values": {"host_band_gap_eV": 0.36, "stable_charges": [1, 0], "transition_levels": [{"charges": "+1/0", "rests_on": "a hydrogen-like model with r²SCAN's band mass", "above_valence_band_eV": 0.36, "below_conduction_band_eV": 0.0, "kind": "shallow donor"}]}}, "DD-RSH-CAM": {"method": {"name": "DD-RSH-CAM supercell at one k-point, with the atoms relaxed from where r²SCAN+rVV10 left them after a search in PBEsol, and corrected for its size, with r²SCAN+rVV10's changes of energy in a larger supercell of 128 atoms at four k-points", "program": "Our DFT code, after the semilocal runs in VASP 6.6.1, with our own scripts for the search, the relaxations and the size correction", "known_error": "As it's run here, against 9 measured levels of interstitials (all in Si or Ge), this method was 0.23 eV off on average, or 20% of the gap (54% at worst), and mostly too high, where guessing mid-gap is 26% off. Any that it didn't find in the gap (2) count as at its edge. That missed our pass mark, since it lacked over a fifth of the levels. It gave no value for 1 more. For impurities of all sorts it missed our pass mark in Ge, since it lacked over a fifth of the levels and it often mistook the change from one guest to another: 30 levels were 23% of the gap off on average, and mostly too high. The tests of the method as it's run here weren't blind: the calculation, and our rules for which values count, were refined after results on those cases had been seen, though nothing was fitted to them."}, "values": {"host_band_gap_eV": 0.44, "stable_charges": [1, 0], "transition_levels": [{"charges": "+1/0", "rests_on": "a hydrogen-like model with r²SCAN's band mass", "above_valence_band_eV": 0.44, "below_conduction_band_eV": 0.0, "kind": "shallow donor"}]}}}, "agreement": "The functionals r²SCAN+rVV10, HSE06 and DD-RSH-CAM agree that this defect can turn positive (a donor level), and that it is stable at a charge of +1 and 0. A level counts here however deep it is, and needn't dope the crystal. The one level that can be compared is (+1/0): r²SCAN+rVV10, HSE06 and DD-RSH-CAM make it shallow by the same hydrogen-like model, and differ by under 1% of the gap. These results aren't independent: the hybrids start from r²SCAN+rVV10's structures and spins, or from each other's, and try no other charge, and r²SCAN+rVV10 takes HSE06's band edges.", "formation_energy_from_the_elements_in_mid_gap": {"about": "The guest comes from its element at 0 K, and any atom that it replaces returns to its own, so no compound limits their chemical potentials. The Fermi level is in the middle of HSE06's gap, and each method has its own lowest charge there. The elements have r²SCAN's structures and magnetic orders in each method, but for weak moments and moves worth under 0.05 eV, and any change that r²SCAN found in a larger supercell is added in each. Unless it's noted otherwise, the r²SCAN and rev-vdW-DF2 values are VASP's, shifted by our DFT code's difference from it on single points in r²SCAN. The HSE06 value comes from the same code and supercells as its levels, with no dispersion forces. The rev-vdW-DF2 value comes from single points in VASP on r²SCAN's structures and spins, at each charge within 0.5 eV of the lowest in r²SCAN. HSE06's and rev-vdW-DF2's formation energies haven't been checked against measurements.", "r²SCAN+rVV10": {"program": "VASP, shifted towards our DFT code", "charge": 1, "energy_eV": -0.17}, "HSE06": {"program": "our DFT code", "charge": 1, "energy_eV": 0.25, "by_charge_with_fermi_level_at_valence_band_top_eV": {"+1": 0.07}}, "rev-vdW-DF2": {"program": "VASP, shifted towards our DFT code", "charge": 1, "energy_eV": -0.07}, "agreement": {"on_the_sign": "they disagree", "spread_eV": 0.42, "spread_as_percent_of_the_mean_size": 257}}, "explaining_quantities": {"about": "These are for the first supercell, and the charges that came out stable, except those whose energy is only an estimate. Each functional relaxes from the last one's structure, and stops once it's predicted to gain under 8 meV more (16 in r²SCAN, after its first step), so distances may be a few hundredths of an Å off its own minimum, or still the last one's. One k-point can split bonds that should be equal, by as much as 6% for a soft centre in a narrow gap, and so a splitting of that size doesn't show a real distortion. A guest's move off its site may be false too. Orbitals are Kohn–Sham ones at the supercell's one k-point, which misses the band edges, and count from that functional's own valence-band top with no correction for the cell's charge, so they aren't transition levels. The nearest atoms needn't all be bonded.", "host_band_edges_on_r²SCAN+rVV10's_structure_with_the_mean_potentials_aligned": {"r²SCAN+rVV10": {"valence_band_top_eV": 0.0, "conduction_band_bottom_eV": 0.11}, "HSE06": {"valence_band_top_eV": -0.2, "conduction_band_bottom_eV": 0.16}}, "host_static_permittivity_in_HSE06_principal_values": [16.0, 16.0, 16.0], "r²SCAN+rVV10": {"moments_and_shares": "within VASP's atomic spheres", "by_charge": {"+1": {"no_atom_moved_in_this_functional": true, "nearest_atoms_Å": {"In": [3.06, 3.06, 3.06, 3.06], "Sb": [3.28, 3.28, 3.28, 3.28, 3.29, 3.3]}, "largest_move_of_a_host_atom_Å": 0.25, "the_cell's_moment_μB": 0, "highest_filled_orbital": {"eV": -0.13, "percent_on_the_guest": 0}, "lowest_empty_orbital": {"eV": 1.16, "percent_on_the_guest": 1}}}}, "HSE06": {"moments_and_shares": "Hirshfeld's and Voronoi's, in our DFT code", "by_charge": {"+1": {"nearest_atoms_Å": {"In": [3.05, 3.05, 3.06, 3.06], "Sb": [3.28, 3.29, 3.29, 3.29, 3.3, 3.31]}, "largest_move_of_a_host_atom_Å": 0.24, "the_cell's_moment_μB": 0, "highest_filled_orbital": {"eV": -0.19, "percent_on_the_guest": 0}, "lowest_empty_orbital": {"eV": 1.52, "percent_on_the_guest": 1}}}}, "DD-RSH-CAM": {"moments_and_shares": "Hirshfeld's and Voronoi's, in our DFT code", "by_charge": {"+1": {"no_atom_moved_in_this_functional": true, "nearest_atoms_Å": {"In": [3.06, 3.06, 3.06, 3.06], "Sb": [3.28, 3.28, 3.28, 3.28, 3.29, 3.3]}, "largest_move_of_a_host_atom_Å": 0.25, "the_cell's_moment_μB": 0, "highest_filled_orbital": {"eV": -0.17, "percent_on_the_guest": 0}, "lowest_empty_orbital": {"eV": 1.53, "percent_on_the_guest": 1}}}}}, "structure": {"host": {"relaxed_in": "r²SCAN+rVV10", "relaxed_by": "our DFT code", "cell": {"a": 6.521}, "sites": [["In", "4a", 0, 0, 0], ["Sb", "4c", 0.25, 0.25, 0.25]], "starting_structure": "a measured one from the Crystallography Open Database"}, "defect_in_r²SCAN+rVV10": {"supercell_vectors_Å": [[9.781, 0.0, -9.781], [0.0, 9.781, -9.781], [9.781, 9.781, 0.0]], "the_16_nearest_atoms_from_the_guest_by_charge_Å": {"+1": [["In", -1.76, -1.77, 1.76], ["In", 1.76, -1.78, -1.76], ["In", -1.77, 1.76, -1.78], ["In", 1.77, 1.77, 1.77], ["Sb", 0.0, 3.28, -0.01], ["Sb", 3.28, -0.01, 0.0], ["Sb", -3.28, -0.01, -0.01], ["Sb", 0.0, -0.01, 3.28], ["Sb", 0.0, -0.02, -3.29], ["Sb", 0.0, -3.3, 0.0], ["In", -1.64, 4.88, 1.63], ["In", 1.64, 4.88, -1.64], ["In", -4.89, 1.62, 1.63], ["In", 4.89, 1.62, -1.64], ["In", -1.64, 1.62, 4.89], ["In", 1.64, -1.65, 4.89]]}}}, "notes": {"on all the methods": ["Charges from +1 to −1 were calculated, in a supercell of 54 atoms whose images lie 13.8 Å apart. There, at one mean-value k-point, away from Γ, VASP relaxed 33 defect structures with PBEsol, and then, with r²SCAN+rVV10, the best at each charge that the defect held. A relaxation stops, often at its first step in the second functional, once it is predicted to gain under 4 meV more in the first or 8 meV in the second (16 after its first step), and that gain is counted. One that runs out of steps may have up to 50 meV left. The size correction (after Kumagai and Oba) uses a static permittivity of 16.0, from our DFT code's perturbation theory with HSE06. That permittivity may not be converged. Of the structures in PBEsol, 24 began from random places, at a charge of +1. An earlier best structure at each such charge was also relaxed further in PBEsol, towards a tolerance of 0.2 meV. Where PBEsol left other forms near the best there, the lowest few were relaxed in r²SCAN+rVV10 too. That stage found no clearly lower state that is counted.", "Only its likeliest places and some random ones were calculated, so a lower one may have been missed.", "A guest that takes a host atom's site, and leaves that atom between the others, can count as this defect too, but the search often misses such forms. The values aren't compared with those of the two as separate defects, which may cost less.", "With so narrow a gap in r²SCAN the bands are far from parabolic, so the band mass is rough, and so is a shallow level's depth.", "Only the nearest neighbours are listed, so longer bonds may be left out.", "Every value leaves out spin–orbit coupling.", "The host was relaxed with its symmetry kept. On a coarser k-mesh that both codes took, VASP's gap with the supercell's PAW files differs from our DFT code's in HSE06 by +0.021 eV (+5.8%), and in DD-RSH-CAM by +0.098 eV (+22.5%). The conduction-band bottom is set by our DFT code's gap, so depths below it from VASP's cells would change by as much against VASP's own.", "DD-RSH-CAM's share of exact exchange comes from the electronic permittivity in HSE06, since r²SCAN nearly closes the gap, and wasn't made self-consistent. Fitted to the screening in the random-phase approximation on r²SCAN's bands, its inverse range is 1.12 Å⁻¹.", "Spin–orbit coupling closes the host's gap in r²SCAN, or nearly does, and may invert its bands, so that gap's change may understate how far the edges move.", "The search can still miss a lower structure. In 91 settled defects of a random sample, twelve further random starting structures at each charge that they held lowered the least energy at some Fermi level by over 0.1 eV in 11, in r²SCAN's first supercell. The median of those falls was 0.4 eV (17% of the gap), and the largest 1.9 eV. Counting unstable charges too, 27 of 424 states fell by over 0.1 eV. This record's search had one more round than was tested there, and how often that still misses a structure wasn't measured.", "To scale any error here, 0.1 eV is 28% of this crystal's gap in HSE06. The tests and other runs of ours that the methods' notes cite mostly used earlier builds of the programs."], "on r²SCAN+rVV10": ["Aligned by the mean electrostatic potential, HSE06's valence-band top lies 0.20 eV below r²SCAN+rVV10's, and its conduction-band bottom 0.05 eV above r²SCAN+rVV10's, whose gap is 0.11 eV with the supercell's settings. Spin–orbit coupling is left out, and may narrow that gap by up to a few tenths of an eV. Unless it is said below, a deep level stays put while those edges move, so its depth changes by that edge's shift.", "With r²SCAN+rVV10, VASP also relaxed the states that are stable or nearly so in a larger supercell, of 128 atoms whose images lie 18.4 Å apart, and corrected them likewise. That changed their energies by −0.05 eV at +1. In that cell they and the perfect crystal were last relaxed with four k-points in place of one, which by itself changed their energies by up to 0.01 eV. The results include those changes, while the structures are the first cell's. Any other charge takes the change of the nearest one that was repeated. Counting from the valence-band top, the first cell alone gave (+1/0) shallow, under 0.01 eV from the conduction-band bottom by a hydrogen-like model.", "The level (+1/0) is shallow: no deeper state of its electron was found by a search that began in PBEsol, and a hydrogen-like model with a calculated band mass of 0.045 free-electron masses binds it by under 0.01 eV.", "At a charge of +1, it has 4 In at 3.06 Å and 6 Sb at 3.28 to 3.30 Å.", "From its element at 0 K, whatever else that would form, it costs 1.10 eV less.", "The chemical potentials rest on energies at 0 K in r²SCAN+rVV10, by our DFT code, of the elements, the host and any competing phases, each relaxed within its symmetry and searched for lower magnetic states in small cells. Those phases were picked from lists of known and predicted crystals by earlier calculations and learned potentials' estimates, so one may have been missed. Unmeasured cells that seem to be only the host with a little of the guest weren't counted."], "on HSE06": ["Our DFT code then relaxed the perfect cell and two of the defect's structures in HSE06, on the same lattice but without dispersion forces. The perfect cell's atoms hardly moved. The valence-band top is the perfect cell's highest level, moved by HSE06's step from its k-point to the true top, and the gap of 0.4 eV is HSE06's by our DFT code. Spin–orbit coupling is left out, and may narrow that gap by up to a few tenths of an eV.", "At each structure's end our DFT code searched for a lower electronic state, with the net spin free. The atoms were held in that search, so it can miss a state that is lower only once they have moved. For the states that count it found none more than 0.03 eV lower.", "With r²SCAN+rVV10, VASP also relaxed the states that are stable or nearly so in a larger supercell, of 128 atoms whose images lie 18.4 Å apart, and corrected them likewise. That changed their energies by −0.05 eV at +1. In that cell they and the perfect crystal were last relaxed with four k-points in place of one, which by itself changed their energies by up to 0.01 eV. HSE06 wasn't run in that cell, and its energies at those charges are given the same changes. Any other charge takes the change of the nearest one that was repeated.", "As the Fermi level rises through the gap, the defect's charge goes from +1 to 0. (+1/0) is shallow: no deeper state of its electron was found, and a hydrogen-like model with a calculated band mass of 0.045 free-electron masses binds it by under 0.01 eV. No negative state was found to be stable in the gap.", "Counting from the valence-band top, the study from r²SCAN+rVV10's energies, in the same gap, has (+1/0) shallow, under 0.01 eV from the conduction-band bottom by a hydrogen-like model.", "At a charge of +1, it has 4 In at 3.06 Å and 6 Sb at 3.28 to 3.31 Å.", "In HSE06 some of the charge is in a band at a charge of 0, so that state is left out.", "The defect's own relaxation in HSE06 gained 0.00 eV at +1.", "These further numbers aren't settled. A state at a charge of 0 isn't counted, since some of the charge is in a band. If it is counted, then by HSE06's own states, at +1 and 0, (+1/0) lies 0.99 eV inside the conduction band. The energy of so spread an electron depends on the cell. At its one k-point, the perfect crystal's lowest empty level lies 1.19 eV above the conduction-band bottom, and the electron gains up to 0.07 eV by exchange with itself.", "A shallow level's depth isn't the hybrid's own, since the model takes the mass and permittivity that the study in r²SCAN used."], "on DD-RSH-CAM": ["Our DFT code then relaxed the perfect cell and two of the defect's structures in DD-RSH-CAM, on the same lattice but without dispersion forces. The perfect cell's atoms hardly moved. The valence-band top is the perfect cell's highest level, moved by DD-RSH-CAM's step from its k-point to the true top, and the gap of 0.4 eV is DD-RSH-CAM's by our DFT code. Spin–orbit coupling is left out, and may narrow that gap by up to a few tenths of an eV. DD-RSH-CAM's share of exact exchange falls from 100% at short range to 7% at long range, which is the inverse of the crystal's electronic permittivity, and is half way between at 0.4 Å.", "At each structure's end our DFT code searched for a lower electronic state, with the net spin free. The atoms were held in that search, so it can miss a state that is lower only once they have moved. For the states that count it found none more than 0.03 eV lower.", "With r²SCAN+rVV10, VASP also relaxed the states that are stable or nearly so in a larger supercell, of 128 atoms whose images lie 18.4 Å apart, and corrected them likewise. That changed their energies by −0.05 eV at +1. In that cell they and the perfect crystal were last relaxed with four k-points in place of one, which by itself changed their energies by up to 0.01 eV. DD-RSH-CAM wasn't run in that cell, and its energies at those charges are given the same changes. Any other charge takes the change of the nearest one that was repeated.", "As the Fermi level rises through the gap, the defect's charge goes from +1 to 0. (+1/0) is shallow: no deeper state of its electron was found, and a hydrogen-like model with a calculated band mass of 0.045 free-electron masses binds it by under 0.01 eV. No negative state was found to be stable in the gap.", "Counting from the valence-band top, the study from r²SCAN+rVV10's energies, in HSE06's gap of 0.4 eV, has (+1/0) shallow, under 0.01 eV from the conduction-band bottom by a hydrogen-like model.", "At a charge of +1, it has 4 In at 3.06 Å and 6 Sb at 3.28 to 3.30 Å.", "In DD-RSH-CAM some of the charge is in a band at a charge of 0, so that state is left out.", "The defect's own relaxation in DD-RSH-CAM gained 0.00 eV at +1.", "These further numbers aren't settled. A state at a charge of 0 isn't counted, since some of the charge is in a band. If it is counted, then by DD-RSH-CAM's own states, at +1 and 0, (+1/0) lies 0.89 eV inside the conduction band. The energy of so spread an electron depends on the cell. At its one k-point, the perfect crystal's lowest empty level lies 1.13 eV above the conduction-band bottom, and the electron gains up to 0.11 eV by exchange with itself.", "A shallow level's depth isn't the hybrid's own, since the model takes the mass and permittivity that the study in r²SCAN used."]}, "run_times": ["HSE06 single point, with a search for lower states, in our DFT code (54 atoms): 195 s on 8 vCPUs (AMD EPYC).", "HSE06 relaxation, with a search for lower states, in our DFT code, 3 runs (54 to 55 atoms): 96 to 498 s each on 8 vCPUs (AMD EPYC).", "HSE06 band edges of the host in our DFT code (2 atoms): 6 s on 16 vCPUs (AMD EPYC).", "DD-RSH-CAM single point, with a search for lower states, in our DFT code (54 atoms): 255 s on 8 vCPUs (AMD EPYC).", "DD-RSH-CAM relaxation, with a search for lower states, in our DFT code, 3 runs (54 to 55 atoms): 141 to 770 s each on 8 vCPUs (AMD EPYC, Intel Xeon).", "DD-RSH-CAM band edges of the host in our DFT code (2 atoms): 6 s on 16 vCPUs (AMD EPYC).", "HSE06 single point of a reference in our DFT code (1 atoms): 9 s on 8 vCPUs (AMD EPYC).", "r²SCAN+rVV10 single point, with a search for lower states, in our DFT code, 2 runs (54 to 55 atoms): 46 to 52 s each on 8 vCPUs (AMD EPYC).", "r²SCAN+rVV10 single point of a reference in our DFT code (1 atoms): 3 s on 8 vCPUs (Intel Xeon)."]}